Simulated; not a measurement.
{"formula": "Ca6GaN5", "space_group": "P6_3/mcm", "property": "point defect", "of": {"defect": "Ga on N's site", "site": ["N", "6g", 0.7036, 0, 0.25]}, "method": {"name": "r²SCAN supercell at one k-point, searched from several starting structures in PBEsol, relaxed in VASP, given its energies by single points in our DFT code, corrected for its size, and set against HSE06's band edges", "program": "VASP 6.6.1 for the supercells' structures, with our DFT code for their energies, our DFT code for the band edges and the permittivity, and pydefect 0.10.1 for the correction", "known_error": "This sort of defect wasn't checked systematically, but donors' levels deeper than 0.1 eV were 0.4 eV from measured ones on average, and anion vacancies' 0.6 eV; formation energies were 0.5 eV off for Schottky and Frenkel pairs, nearly all in halides, and a like calculation of neutral oxygen vacancies was 0.8 eV off. All those tests but the oxygen vacancies' had VASP's energies for the supercells, and not our DFT code's. The cells weren't relaxed again in our DFT code, which would usually change the energies only slightly."}, "caution": "Some of these results are doubtful; see the notes after them.", "structure": {"cell": {"a": 6.287, "c": 12.131}, "sites": [["Ca", "12k", 0.4099, 0, 0.1228], ["Ga", "2a", 0, 0, 0.25], ["N", "4d", "1/3", "2/3", 0], ["N", "6g", 0.7036, 0, 0.25]], "relaxed_in": "r²SCAN", "starting_structure": "a calculated one from the Materials Project"}, "values": {"host_band_gap_eV": 1.63, "stable_charges": [4, 3, 2, 1], "further_charges_may_be_stable": true, "transition_levels": [{"charges": "+4/+3", "above_valence_band_eV": 0.38, "below_conduction_band_eV": 1.25}, {"charges": "+3/+2", "above_valence_band_eV": 0.73, "below_conduction_band_eV": 0.9}, {"charges": "+2/+1", "above_valence_band_eV": null, "below_conduction_band_eV": null}], "formation_energy_with_fermi_level_at_valence_band_top_eV": {"+4": -1.88, "+3": -1.5, "+2": -0.77, "+1": null}, "formation_energy_with_fermi_level_in_mid_gap_eV": 0.86, "growth_for_these_energies": {"favours_the_defect": "most", "chemical_potentials_from_elements_at_0_K_eV": {"Ga": -0.63, "N": -1.5}, "in_equilibrium_with": ["solid Ca₂N from the Materials Project", "solid Ca₅Ga₂N₄ from the Materials Project"]}, "opposite_growth": {"chemical_potentials_from_elements_at_0_K_eV": {"Ga": -1.15, "N": -1.03}, "in_equilibrium_with": ["N₂ gas at 1000 K and 1 bar", "solid Ca₃N₂ from the Materials Project"], "adds_to_formation_energy_eV": 0.98}, "unpaired_electrons": {"+4": 0, "+3": 1, "+2": 0}}, "ground_state": {"method": "r²SCAN", "program": "our DFT code", "energy_above_hull_meV_per_atom": 0, "magnetic_order": "none"}, "notes_on_the_results": {"notes": ["Charges from +4 to −2 were calculated, in a supercell of 72 atoms whose images lie 10.9 Å apart. There, at one mean-value k-point, away from Γ, VASP relaxed 27 defect structures with PBEsol, and then, with r²SCAN, the best at each charge that the defect held. A relaxation stops, often at its first step in the second functional, once it is predicted to gain under 4 meV more in the first or 8 meV in the second, and that gain is counted. One that runs out of steps may have up to 50 meV left. The size correction (after Kumagai and Oba) uses a static permittivity of 13.4 to 14.7 by axis. Of two sites it is on the one that is lowest at a charge of −2, by 0.80 eV in PBEsol. Its other charges were started only there, and on another site its levels may differ.", "Aligned by the mean electrostatic potential, HSE06's valence-band top lies 0.47 eV below r²SCAN's, and its conduction-band bottom 0.10 eV above r²SCAN's, whose gap is 1.06 eV with the supercell's settings. Unless it is said below, a deep level stays put while those edges move, so its depth changes by that edge's shift.", "The formation energies and levels are from single points in our DFT code with r²SCAN, at the same k-point, on the structures that VASP relaxed: the perfect cell's and the defect's at charges of +4, +3, +2, +1, 0, −1 and −2. The elements' energies are our DFT code's too, as the chemical potentials are. The structures, the spins, the orbitals that decide which states count, the band masses and the relaxation that follows a capture are VASP's. So are r²SCAN's own gap and band edges above, and the energy by which the perfect crystal traps a carrier, which therefore compares only roughly with the energies here.", "The level (+2/+1) isn't settled: at a charge of +1, not every starting structure settled in the search for a distortion that traps its electron. It isn't known whether the defect can turn negative.", "At a charge of +2, it has 2 N at 2.10 Å, where N had 1 Ga at 1.86 Å and 2 Ca at 2.41 Å (of which 2 Ca are now 2.79 to 4.70 Å away and 1 Ga is now 2.87 Å away), and lies 2.7 Å off the site. At a charge of +3, with one unpaired electron and 70% of the atoms' spin on two Ga and four N, it has 2 N at 1.97 Å, where N had 1 Ga at 1.86 Å and 2 Ca at 2.41 Å (of which 2 Ca are now 2.73 to 4.23 Å away and 1 Ga is now 2.72 Å away), and lies 2.3 Å off the site, and one Ca atom has moved 1.0 Å away from the defect's site. At a charge of +4, it has 2 N at 1.92 Å, where N had 1 Ga at 1.86 Å and 2 Ca at 2.41 Å (of which 2 Ca are now 2.71 to 4.00 Å away and 1 Ga is now 2.74 Å away), and lies 2.2 Å off the site, and one Ca atom has moved 1.2 Å away from the defect's site.", "At a charge of +3 the defect can capture an electron from the conduction-band bottom, which frees 0.90 eV. Its luminescence isn't settled, since the defect has no clear centre, which the size correction needs for a change of charge with the atoms held, so these numbers are only for information. The atoms then move, by 5.5 amu^½ Å in mass-weighted distance, and give 0.66 eV to phonons, so the emission peaks at 0.24 eV. Of that relaxation, 0.26 eV is the correction for the cell's size, mostly for the ions' polarisation beyond it. The motion and its forces are only those within the cell. By the forces that set off that motion, the phonons' mean energy is 40 meV, and so the Huang–Rhys factor is 16. That makes the band 0.38 eV wide at half its height in the cold, and 0.48 eV at 300 K. The two states' parabolas cross 0.02 eV up, which is the classical barrier to capture without light. Any error in HSE06's gap passes into these energies. Stiff modes rule the phonons' mean energy, so the Huang–Rhys factor is a lower bound. By these energies so much of what the capture frees goes to phonons that it would hardly give light, so its peak and width are only for information. In our tests in GaN, this method's emission peaks were 0.15 to 0.9 eV too low.", "Where this defect's charge is +4, +3 or +2, an atom has left its site, or a carrier lies some way off, so the defect has no clear centre. The size correction's point charge is then put at whichever of several places, among the defect's parts, makes the correction largest. One point charge describes so extended a defect only roughly, so those energies and their levels are less sure.", "These further numbers aren't settled. By r²SCAN's own states, at +4, +3, +2, +1, 0, −1 and −2, the metastable (+1/0) lies 0.30 eV below the conduction-band bottom, and (+2/+1) lies 1.09 eV inside the conduction band.", "Whether a charge more negative than +1 is stable isn't known, since that turns on an energy that this method can't give.", "These numbers aren't settled, and are only for information. With the Fermi level at the valence-band top, the formation energy came out at 0.76 eV or less at a charge of +1, 2.37 eV or less at 0, 5.10 eV at −1 and 7.25 eV at −2. A bound isn't a run's energy, but that of the next charge with a weakly bound carrier added.", "N₂ is taken as no richer than at 1000 K and 1 bar, and all else is at 0 K. With the Fermi level less than 0.50 eV above the valence-band top its energy is below zero, so it would form until it had pushed the Fermi level back.", "The size correction reaches 2.3 eV, so the energy at a charge of +4 is less sure. The level (+4/+3) lies inside r²SCAN's own valence band, and would leave the gap if it moved with that edge to HSE06's. By this method, the last hole at a charge of +4 is bound hardly more deeply, if at all, than one that traps itself in the perfect crystal, which gains 0.24 eV with its self-interaction avoided. So it may belong or pass to the host, and that charge may not be stable. No charge more positive than +4 was calculated, though it may reach one, so a level may be missing, and the formation energy too high. At a charge of +2, +3 and +4 it has moved so far that it is really an interstitial beside a vacancy. Only the nearest neighbours are listed, so longer bonds may be left out.", "The remaining notes are on the crystal's structure and ground state.", "At its size, the gap in r²SCAN is typically 20 to 40% too narrow, by our tests, and can be under half the real one."]}, "run_times": {"this_property": ["Our DFT code, r²SCAN single point (24 atoms, 32 k-points): 11 s on 4 vCPUs (AMD EPYC).", "Our DFT code, HSE06 single point with band energies (24 atoms, 75 k-points, bands at 1 k-point): 2.5 min on 16 vCPUs (AMD EPYC).", "Our DFT code, r²SCAN single point with band energies (24 atoms, 75 k-points, bands at 4 k-points): 15 s on 4 vCPUs (AMD EPYC).", "Our DFT code, r²SCAN DFPT Γ-point phonons, permittivity and Born charges with their ground state (24 atoms, 75 k-points, further k-points of its own for the field's response): 82 s on 16 vCPUs (AMD EPYC).", "pydefect, finite-size charge corrections, 32 runs: 2 to 3 s each on 4 vCPUs, summing to 80 s.", "Our DFT code, r²SCAN single point, 8 runs (72 atoms, 1 k-point): from 30 s to 2.6 min (spin-polarised, charged cell) on 4 vCPUs (Intel Xeon), summing to 15 min.", "Its runs, timed or not, include those on the perfect crystal, and any on an element, but not those behind its hull of competing phases."]}}